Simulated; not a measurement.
{"formula": "Li4Y3SbS8", "space_group": "R-3m", "property": "orbital make-up of the electronic states", "method": {"name": "r²SCAN, with Löwdin's projections of the states", "program": "our DFT code", "known_error": "In our tests on 61 crystals, our DFT code and VASP agreed within 0.05 eV on a centre and 1 point on a share nine times in ten, but another choice of orbitals often changes a share by 10 to 60% of itself, and typically moves a centre by 0.1 eV, or by 0.3 for an early metal's d and 0.7 for a metal's p."}, "notes": ["Our DFT code projects the states on free atoms' orbitals, made orthogonal by Löwdin's method, and our own script averages over energy, so counts and shares are approximate.", "A shell's centre is the mean energy of the middle 80% of its filled states, over all its element's atoms, and its marks are the means around their 10% and 90% points. Its count includes its share of the bonds, so a formally empty shell has one too.", "Energies are from the valence-band top, and states are counted down to −17 eV. A shell may have gaps between its marks, so its centre is a mean and needn't be a level. Weight in a distant band can pull a mark far out, and the centre too.", "The shares of the highest filled and the lowest empty state are means over any states that are degenerate with them. Those within 0.3 eV can differ, since a flatter band nearby can outweigh that state.", "The rest of the states lies in shells that aren't named, such as most elements' outer s, or in no orbital, as between the atoms. Most metals' empty p shells aren't projected on, so their neighbours' counts and shares take in part of that weight.", "The d shell of Y is wide enough to take in part of the neighbours' states, so its weight in the filled states can be too high.", "These states are calculated without spin–orbit coupling, which would split Sb 5p.", "The remaining notes are on the crystal's structure and ground state.", "The gap in r²SCAN is typically 20 to 30% too narrow, by our tests."], "structure": {"cell": {"a": 7.823, "c": 18.525}, "sites": [["Li", "3a", 0, 0, 0], ["Li", "9e", 0.5, 0, 0], ["Y", "9d", 0.5, 0, 0.5], ["Sb", "3b", 0, 0, 0.5], ["S", "6c", 0, 0, 0.2498], ["S", "18h", 0.1666, 0.8334, 0.0832]], "relaxed_in": "r²SCAN", "starting_structure": "a calculated one from the Alexandria database"}, "values": {"filled_shells": {"Y 4d": {"electrons_per_atom": 1.8, "centre_eV": null, "lower_mark_eV": null, "upper_mark_eV": -1.7}, "Sb 5s": {"electrons_per_atom": 1.9, "centre_eV": -7.71, "lower_mark_eV": -13.3, "upper_mark_eV": -0.4}, "Sb 5p": {"electrons_per_atom": 2.2, "centre_eV": null, "lower_mark_eV": null, "upper_mark_eV": -2.9}, "S 3p": {"electrons_per_atom": 4.9, "centre_eV": -2.54, "lower_mark_eV": -4.2, "upper_mark_eV": -1.3}}, "shares_within_0.3_eV_of_the_valence_band_top_percent": {"S 3p": 66, "Sb 5s": 22, "Y 4d": 10, "Sb 5p": 1, "the rest": 3}, "shares_within_0.3_eV_of_the_conduction_band_bottom_percent": {"Y 4d": 80, "S 3p": 8, "Sb 5p": 1, "the rest": 11}, "shares_of_the_highest_filled_state_percent": {"S 3p": 68, "Sb 5s": 21, "Y 4d": 8, "the rest": 2}, "shares_of_the_lowest_empty_state_percent": {"Y 4d": 84, "S 3p": 6, "the rest": 10}}, "ground_state": {"method": "r²SCAN", "program": "our DFT code", "energy_above_hull_meV_per_atom": 14, "magnetic_order": "none"}, "notes_on_the_results": {"notes": ["Part of Y 4d lies far down, among the s bands, which pull its lower mark down to −12.3 eV, and can pull its centre too, which comes out at −3.97 eV, so neither is given as a value.", "Part of Sb 5p lies far down, among the s bands, which pull its lower mark down to −12.4 eV, and can pull its centre too, which comes out at −5.14 eV, so neither is given as a value."]}, "run_times": {"this_property": ["Our DFT code, r²SCAN single point with density of states (16 atoms, 4×4×4 k-mesh, 9×9×9 k-mesh for the density of states): 30 s on 16 vCPUs (Intel Xeon)."]}}